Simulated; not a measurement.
{"material": "amorphous Hf₀.₆Y₀.₄O₁.₈ on GaN", "family": "amorphous insulators on GaN and silicon carbide", "design": {"channel": "GaN", "host": "Hf", "guest": "Y", "share": 0.4, "nitrogen": 0}, "what": "one periodic stack of amorphous Hf₀.₆Y₀.₄O₁.₈ and GaN(0001), with two interfaces", "formula": "Ga120Hf21Y14H18N120O72", "method": "Quenched from the melt with the learned potential PET-MAD, and partly relaxed in r²SCAN with the channel's inner planes held. The barriers use this stack's line-up, HSE06 edges for the channel, and dielectric-dependent PBE0 edges for the vibrating glass. The channel is two mirrored halves, whose backs are capped with hydrogen and face each other across a gap.", "check_against_measurements": {"summary": "Barriers for holes were compared with 18 photoemission values from three groups, mostly of simple oxides on GaN. A change of insulator within one group's values was 0.63 eV off, against 1.03 eV for predicting no change, but among the metal oxides alone it was hardly better than predicting no change. Barriers for electrons failed the same check (1.6 eV off, no better than no change), and oxynitrides, the interface's own dipole and the other properties are unchecked.", "properties": {"barrier for holes": {"bar": "missed, with an error in a change of 0.63 eV, where 0.5 was allowed and predicting no change gives 1.03", "least_change_taken_as_resolved": "0.65 eV"}}, "failed": {"barrier for electrons": "an error in a change of 1.63 eV, against a bar of 0.50 and 1.60 for predicting no change"}}, "known_limit": "Against 12 measured cases on GaN and SiC, ten of this method's conduction edges were within about 0.8 eV, as often high as low. MgO's was about 3 eV too low, and that of an oxide of Al and Ti 1.5 eV too high. So a change in the barrier for electrons between insulators was no better than predicting none.", "caveats": ["By our own rule, a cell is partly crystallised if its cations' strongest Bragg peak is over half a perfect crystal's. Glassy ones have 0.15 to 0.4 of it, and some lie between.", "The hybrid's gaps of these glasses can miss those of real films by about 2 eV either way. Silica's is 9.9 eV against a measured 8.9 (Afanas'ev and Stesmans, 2000), and MgO's barriers on GaN are 2.3 eV for holes and 0.1 for electrons, against a measured 1.2 and 2.8 (Supardan and colleagues, 2019)."], "against_photoemission": "This very pair wasn't compared. In the check's HfO₂ on GaN, the barrier for holes is 0.31 eV above the median of 2 series of measurements (whose values span 1.3 eV). This design may miss by another amount.", "quench_ps": 13.8, "partly_crystallised": false, "strongest_bragg_peak_of_the_cations": 0.303, "barriers_ev": {"electrons": 1.688, "holes": 1.378}, "r2scan_gap_at_one_k_point_ev": 2.429, "largest_force_left_ev_angstrom": 0.052, "structure_from_learned_potential": {"lattice_angstrom": [[9.567, 5.524, 0.0], [-9.567, 5.524, 0.0], [0.0, 0.0, 44.74]], "sites_fractional": [["Ga", 0.9956, 0.5021, 0.6284], ["Ga", 0.1577, 0.831, 0.6245], ["Ga", 0.9926, 0.9997, 0.627], ["Ga", 0.1621, 0.3336, 0.628], ["Ga", 0.326, 0.6703, 0.6261], ["Ga", 0.3231, 0.1615, 0.6267], ["Ga", 0.4922, 0.5021, 0.6284], ["Ga", 0.6522, 0.8286, 0.6272], ["Ga", 0.4931, 0.0022, 0.6276], ["Ga", 0.6609, 0.3341, 0.6264], ["Ga", 0.8272, 0.6702, 0.6261], ["Ga", 0.8232, 0.1654, 0.6289], ["N", 0.1586, 0.6644, 0.612], ["N", 0.3261, 0.9982, 0.6121], ["N", 0.1587, 0.1663, 0.6125], ["N", 0.3269, 0.5021, 0.613], ["N", 0.4922, 0.8359, 0.6123], ["N", 0.4911, 0.3332, 0.6141], ["N", 0.6576, 0.6649, 0.6125], ["N", 0.8232, 0.9981, 0.6144], ["N", 0.6617, 0.1679, 0.6123], ["N", 0.8303, 0.5026, 0.6132], ["N", 0.9929, 0.8346, 0.6115], ["N", 0.9929, 0.3328, 0.6145], ["Ga", 0.1655, 0.6658, 0.5687], ["Ga", 0.3332, 0.0001, 0.5688], ["Ga", 0.1656, 0.1667, 0.5692], ["Ga", 0.3326, 0.5, 0.5694], ["Ga", 0.4992, 0.8341, 0.569], ["Ga", 0.4988, 0.3336, 0.5697], ["Ga", 0.6652, 0.6662, 0.5691], ["Ga", 0.832, 0.0, 0.5699], ["Ga", 0.6665, 0.1666, 0.5692], ["Ga", 0.8336, 0.5004, 0.5694], ["Ga", 0.999, 0.8337, 0.5685], ["Ga", 0.999, 0.3332, 0.5701], ["N", 0.0, 0.5, 0.5548], ["N", 0.1667, 0.8333, 0.5548], ["N", 0.0, 0.0, 0.5548], ["N", 0.1667, 0.3333, 0.5548], ["N", 0.3333, 0.6667, 0.5548], ["N", 0.3333, 0.1667, 0.5548], ["N", 0.5, 0.5, 0.5548], ["N", 0.6667, 0.8333, 0.5548], ["N", 0.5, 0.0, 0.5548], ["N", 0.6667, 0.3333, 0.5548], ["N", 0.8333, 0.6667, 0.5548], ["N", 0.8333, 0.1667, 0.5548], ["Ga", 0.0, 0.5, 0.511], ["Ga", 0.1667, 0.8333, 0.511], ["Ga", 0.0, 0.0, 0.511], ["Ga", 0.1667, 0.3333, 0.511], ["Ga", 0.3333, 0.6667, 0.511], ["Ga", 0.3333, 0.1667, 0.511], ["Ga", 0.5, 0.5, 0.511], ["Ga", 0.6667, 0.8333, 0.511], ["Ga", 0.5, 0.0, 0.511], ["Ga", 0.6667, 0.3333, 0.511], ["Ga", 0.8333, 0.6667, 0.511], ["Ga", 0.8333, 0.1667, 0.511], ["N", 0.1667, 0.6667, 0.4967], ["N", 0.3333, 1.0, 0.4967], ["N", 0.1667, 0.1667, 0.4967], ["N", 0.3333, 0.5, 0.4967], ["N", 0.5, 0.8333, 0.4967], ["N", 0.5, 0.3333, 0.4967], ["N", 0.6667, 0.6667, 0.4967], ["N", 0.8333, 1.0, 0.4967], ["N", 0.6667, 0.1667, 0.4967], ["N", 0.8333, 0.5, 0.4967], ["N", 0.0, 0.8333, 0.4967], ["N", 1.0, 0.3333, 0.4967], ["Ga", 0.1667, 0.6667, 0.453], ["Ga", 0.3333, 1.0, 0.453], ["Ga", 0.1667, 0.1667, 0.453], ["Ga", 0.3333, 0.5, 0.453], ["Ga", 0.5, 0.8333, 0.453], ["Ga", 0.5, 0.3333, 0.453], ["Ga", 0.6667, 0.6667, 0.453], ["Ga", 0.8333, 1.0, 0.453], ["Ga", 0.6667, 0.1667, 0.453], ["Ga", 0.8333, 0.5, 0.453], ["Ga", 0.0, 0.8333, 0.453], ["Ga", 1.0, 0.3333, 0.453], ["N", 0.0, 0.5, 0.4387], ["N", 0.1667, 0.8333, 0.4387], ["N", 0.0, 0.0, 0.4387], ["N", 0.1667, 0.3333, 0.4387], ["N", 0.3333, 0.6667, 0.4387], ["N", 0.3333, 0.1667, 0.4387], ["N", 0.5, 0.5, 0.4387], ["N", 0.6667, 0.8333, 0.4387], ["N", 0.5, 0.0, 0.4387], ["N", 0.6667, 0.3333, 0.4387], ["N", 0.8333, 0.6667, 0.4387], ["N", 0.8333, 0.1667, 0.4387], ["Ga", 0.0, 0.5, 0.3949], ["Ga", 0.1667, 0.8333, 0.3949], ["Ga", 0.0, 0.0, 0.3949], ["Ga", 0.1667, 0.3333, 0.3949], ["Ga", 0.3333, 0.6667, 0.3949], ["Ga", 0.3333, 0.1667, 0.3949], ["Ga", 0.5, 0.5, 0.3949], ["Ga", 0.6667, 0.8333, 0.3949], ["Ga", 0.5, 0.0, 0.3949], ["Ga", 0.6667, 0.3333, 0.3949], ["Ga", 0.8333, 0.6667, 0.3949], ["Ga", 0.8333, 0.1667, 0.3949], ["N", 0.1667, 0.6667, 0.3806], ["N", 0.3333, 1.0, 0.3806], ["N", 0.1667, 0.1667, 0.3806], ["N", 0.3333, 0.5, 0.3806], ["N", 0.5, 0.8333, 0.3806], ["N", 0.5, 0.3333, 0.3806], ["N", 0.6667, 0.6667, 0.3806], ["N", 0.8333, 1.0, 0.3806], ["N", 0.6667, 0.1667, 0.3806], ["N", 0.8333, 0.5, 0.3806], ["N", 0.0, 0.8333, 0.3806], ["N", 1.0, 0.3333, 0.3806], ["H", 0.3333, 1.0, 0.3578], ["H", 0.1667, 0.1667, 0.3578], ["H", 0.3333, 0.5, 0.3578], ["H", 0.5, 0.8333, 0.3578], ["H", 0.6667, 0.6667, 0.3578], ["H", 0.6667, 0.1667, 0.3578], ["H", 0.8333, 0.5, 0.3578], ["H", 0.0, 0.8333, 0.3578], ["H", 1.0, 0.3333, 0.3578], ["Ga", 0.0128, 0.5072, 0.0008], ["Ga", 0.1741, 0.834, 0.0003], ["Ga", 0.007, 0.9996, 0.9981], ["Ga", 0.171, 0.3332, 0.0004], ["Ga", 0.3439, 0.6609, 0.0018], ["Ga", 0.3405, 0.1663, 0.9998], ["Ga", 0.5086, 0.4937, 0.0013], ["Ga", 0.6759, 0.8352, 0.0005], ["Ga", 0.498, 0.9881, 0.9997], ["Ga", 0.6686, 0.3265, 0.0003], ["Ga", 0.8395, 0.6641, 0.9966], ["Ga", 0.839, 0.1687, 0.0001], ["N", 0.1798, 0.6708, 0.0151], ["N", 0.3374, 0.9994, 0.0148], ["N", 0.1708, 0.165, 0.0135], ["N", 0.3402, 0.4933, 0.0151], ["N", 0.5083, 0.8296, 0.0152], ["N", 0.5053, 0.3291, 0.0157], ["N", 0.6756, 0.667, 0.0135], ["N", 0.8418, 0.0019, 0.0134], ["N", 0.6671, 0.1587, 0.0137], ["N", 0.8384, 0.4987, 0.0127], ["N", 0.0025, 0.8305, 0.0129], ["N", 0.0049, 0.3356, 0.0149], ["Ga", 0.1685, 0.6676, 0.0584], ["Ga", 0.3339, 0.0001, 0.058], ["Ga", 0.1671, 0.1661, 0.0575], ["Ga", 0.334, 0.4987, 0.0585], ["Ga", 0.5012, 0.8333, 0.0584], ["Ga", 0.5003, 0.3324, 0.0586], ["Ga", 0.6685, 0.667, 0.0576], ["Ga", 0.8349, 0.0005, 0.0576], ["Ga", 0.6664, 0.1653, 0.0576], ["Ga", 0.8339, 0.5004, 0.0573], ["Ga", 0.9997, 0.8327, 0.0572], ["Ga", 0.0006, 0.3337, 0.0581], ["N", 0.0, 0.5, 0.0724], ["N", 0.1667, 0.8333, 0.0724], ["N", 0.0, 0.0, 0.0724], ["N", 0.1667, 0.3333, 0.0724], ["N", 0.3333, 0.6667, 0.0724], ["N", 0.3333, 0.1667, 0.0724], ["N", 0.5, 0.5, 0.0724], ["N", 0.6667, 0.8333, 0.0724], ["N", 0.5, 0.0, 0.0724], ["N", 0.6667, 0.3333, 0.0724], ["N", 0.8333, 0.6667, 0.0724], ["N", 0.8333, 0.1667, 0.0724], ["Ga", 0.0, 0.5, 0.1161], ["Ga", 0.1667, 0.8333, 0.1161], ["Ga", 0.0, 0.0, 0.1161], ["Ga", 0.1667, 0.3333, 0.1161], ["Ga", 0.3333, 0.6667, 0.1161], ["Ga", 0.3333, 0.1667, 0.1161], ["Ga", 0.5, 0.5, 0.1161], ["Ga", 0.6667, 0.8333, 0.1161], ["Ga", 0.5, 0.0, 0.1161], ["Ga", 0.6667, 0.3333, 0.1161], ["Ga", 0.8333, 0.6667, 0.1161], ["Ga", 0.8333, 0.1667, 0.1161], ["N", 0.1667, 0.6667, 0.1304], ["N", 0.3333, 1.0, 0.1304], ["N", 0.1667, 0.1667, 0.1304], ["N", 0.3333, 0.5, 0.1304], ["N", 0.5, 0.8333, 0.1304], ["N", 0.5, 0.3333, 0.1304], ["N", 0.6667, 0.6667, 0.1304], ["N", 0.8333, 1.0, 0.1304], ["N", 0.6667, 0.1667, 0.1304], ["N", 0.8333, 0.5, 0.1304], ["N", 0.0, 0.8333, 0.1304], ["N", 1.0, 0.3333, 0.1304], ["Ga", 0.1667, 0.6667, 0.1742], ["Ga", 0.3333, 1.0, 0.1742], ["Ga", 0.1667, 0.1667, 0.1742], ["Ga", 0.3333, 0.5, 0.1742], ["Ga", 0.5, 0.8333, 0.1742], ["Ga", 0.5, 0.3333, 0.1742], ["Ga", 0.6667, 0.6667, 0.1742], ["Ga", 0.8333, 1.0, 0.1742], ["Ga", 0.6667, 0.1667, 0.1742], ["Ga", 0.8333, 0.5, 0.1742], ["Ga", 0.0, 0.8333, 0.1742], ["Ga", 1.0, 0.3333, 0.1742], ["N", 0.0, 0.5, 0.1885], ["N", 0.1667, 0.8333, 0.1885], ["N", 0.0, 0.0, 0.1885], ["N", 0.1667, 0.3333, 0.1885], ["N", 0.3333, 0.6667, 0.1885], ["N", 0.3333, 0.1667, 0.1885], ["N", 0.5, 0.5, 0.1885], ["N", 0.6667, 0.8333, 0.1885], ["N", 0.5, 0.0, 0.1885], ["N", 0.6667, 0.3333, 0.1885], ["N", 0.8333, 0.6667, 0.1885], ["N", 0.8333, 0.1667, 0.1885], ["Ga", 0.0, 0.5, 0.2322], ["Ga", 0.1667, 0.8333, 0.2322], ["Ga", 0.0, 0.0, 0.2322], ["Ga", 0.1667, 0.3333, 0.2322], ["Ga", 0.3333, 0.6667, 0.2322], ["Ga", 0.3333, 0.1667, 0.2322], ["Ga", 0.5, 0.5, 0.2322], ["Ga", 0.6667, 0.8333, 0.2322], ["Ga", 0.5, 0.0, 0.2322], ["Ga", 0.6667, 0.3333, 0.2322], ["Ga", 0.8333, 0.6667, 0.2322], ["Ga", 0.8333, 0.1667, 0.2322], ["N", 0.1667, 0.6667, 0.2465], ["N", 0.3333, 1.0, 0.2465], ["N", 0.1667, 0.1667, 0.2465], ["N", 0.3333, 0.5, 0.2465], ["N", 0.5, 0.8333, 0.2465], ["N", 0.5, 0.3333, 0.2465], ["N", 0.6667, 0.6667, 0.2465], ["N", 0.8333, 1.0, 0.2465], ["N", 0.6667, 0.1667, 0.2465], ["N", 0.8333, 0.5, 0.2465], ["N", 0.0, 0.8333, 0.2465], ["N", 1.0, 0.3333, 0.2465], ["H", 0.3333, 1.0, 0.2693], ["H", 0.1667, 0.1667, 0.2693], ["H", 0.3333, 0.5, 0.2693], ["H", 0.5, 0.8333, 0.2693], ["H", 0.6667, 0.6667, 0.2693], ["H", 0.6667, 0.1667, 0.2693], ["H", 0.8333, 0.5, 0.2693], ["H", 0.0, 0.8333, 0.2693], ["H", 1.0, 0.3333, 0.2693], ["O", 0.5887, 0.3012, 0.9008], ["O", 0.9834, 0.9779, 0.6683], ["O", 0.247, 0.461, 0.8426], ["O", 0.0398, 0.1259, 0.8458], ["O", 0.6045, 0.4883, 0.7839], ["O", 0.4674, 0.7222, 0.9046], ["O", 0.166, 0.8262, 0.959], ["Y", 0.6811, 0.3629, 0.7606], ["Hf", 0.1042, 0.303, 0.8696], ["O", 0.6716, 0.3429, 0.6673], ["Y", 0.2039, 0.1906, 0.93], ["Y", 0.9361, 0.75, 0.7597], ["Hf", 0.9025, 0.9132, 0.8584], ["O", 0.161, 0.3329, 0.9589], ["O", 0.6973, 0.2619, 0.8008], ["O", 0.0066, 0.199, 0.9088], ["O", 0.8127, 0.3403, 0.7212], ["O", 0.5026, 0.0338, 0.6674], ["O", 0.0687, 0.9692, 0.7812], ["O", 0.4173, 0.497, 0.7298], ["O", 0.1345, 0.5077, 0.7872], ["Hf", 0.2381, 0.4523, 0.7593], ["O", 0.5401, 0.9597, 0.7868], ["Y", 0.3947, 0.0524, 0.7429], ["O", 0.6888, 0.8367, 0.9576], ["O", 0.4576, 0.9403, 0.96], ["O", 0.9299, 0.3266, 0.8599], ["Y", 0.2859, 0.7436, 0.9335], ["Hf", 0.5798, 0.6233, 0.7597], ["O", 0.8135, 0.6777, 0.6669], ["Hf", 0.4429, 0.6511, 0.694], ["O", 0.3998, 0.1311, 0.7867], ["O", 0.2431, 0.5853, 0.7209], ["O", 0.8603, 0.1864, 0.959], ["O", 0.6849, 0.113, 0.9104], ["O", 0.163, 0.3309, 0.669], ["O", 0.1118, 0.6091, 0.8401], ["Hf", 0.0127, 0.3602, 0.9382], ["Y", 0.2109, 0.1147, 0.8153], ["Hf", 0.5132, 0.0836, 0.8153], ["Hf", 0.7261, 0.2575, 0.8806], ["O", 0.1364, 0.8154, 0.6656], ["O", 0.5859, 0.7783, 0.726], ["O", 0.8654, 0.5549, 0.789], ["O", 0.788, 0.737, 0.8365], ["O", 0.8582, 0.429, 0.9119], ["O", 0.2102, 0.0086, 0.9077], ["O", 0.0947, 0.7353, 0.8994], ["Y", 0.9937, 0.3273, 0.6965], ["O", 0.8245, 0.4794, 0.8521], ["O", 0.5868, 0.0383, 0.7288], ["Hf", 0.6671, 0.9481, 0.7563], ["O", 0.8535, 0.6593, 0.9527], ["O", 0.6132, 0.7953, 0.6679], ["O", 0.617, 0.0903, 0.8532], ["Hf", 0.0269, 0.8379, 0.9316], ["O", 0.9996, 0.6477, 0.7245], ["Hf", 0.0619, 0.1034, 0.7511], ["Y", 0.938, 0.4281, 0.8129], ["O", 0.5325, 0.2531, 0.7221], ["O", 0.9805, 0.9121, 0.724], ["O", 0.8671, 0.0804, 0.7482], ["O", 0.0168, 0.9941, 0.9557], ["Y", 0.8134, 0.5211, 0.6957], ["O", 0.548, 0.5001, 0.9606], ["O", 0.7254, 0.8082, 0.7742], ["Y", 0.3235, 0.3125, 0.6975], ["O", 0.2873, 0.1364, 0.6676], ["O", 0.1289, 0.2955, 0.7275], ["O", 0.5405, 0.4355, 0.8431], ["O", 0.2416, 0.8814, 0.7173], ["O", 0.278, 0.3289, 0.8909], ["Hf", 0.6925, 0.4666, 0.9309], ["O", 0.3182, 0.6894, 0.6678], ["O", 0.0616, 0.5303, 0.9608], ["O", 0.8125, 0.1739, 0.6711], ["Hf", 0.5308, 0.8793, 0.8706], ["O", 0.0843, 0.9105, 0.8463], ["Y", 0.7918, 0.8231, 0.6948], ["Hf", 0.0077, 0.5483, 0.8791], ["O", 0.4652, 0.5071, 0.6702], ["O", 0.7369, 0.6239, 0.7305], ["Hf", 0.2471, 0.9264, 0.8692], ["O", 0.4049, 0.6069, 0.7833], ["Hf", 0.5444, 0.6615, 0.939], ["Y", 0.4526, 0.5201, 0.8706], ["O", 0.6502, 0.312, 0.9594], ["O", 0.6152, 0.5756, 0.9074], ["Hf", 0.6423, 0.1758, 0.6935], ["O", 0.2321, 0.1199, 0.7259], ["O", 0.7368, 0.9356, 0.8748], ["O", 0.3648, 0.0953, 0.845], ["O", 0.0065, 0.5164, 0.6716], ["Hf", 0.7183, 0.544, 0.8248], ["Y", 0.4822, 0.1093, 0.932], ["Hf", 0.1638, 0.6917, 0.6982], ["O", 0.1276, 0.486, 0.901], ["Hf", 0.1419, 0.9708, 0.6915], ["O", 0.3762, 0.6443, 0.9612], ["Hf", 0.3004, 0.6411, 0.8213], ["Y", 0.8124, 0.0131, 0.9241], ["O", 0.9138, 0.8794, 0.9013], ["O", 0.3956, 0.9164, 0.8979], ["O", 0.4809, 0.7091, 0.8449], ["O", 0.1878, 0.2626, 0.781], ["O", 0.3519, 0.1737, 0.9589], ["O", 0.3634, 0.8546, 0.8387]]}, "structure_after_r2scan": {"lattice_angstrom": [[9.567, 5.524, 0.0], [-9.567, 5.524, 0.0], [0.0, 0.0, 44.74]], "sites_fractional": [["Ga", 0.9967, 0.5031, 0.6284], ["Ga", 0.1587, 0.832, 0.6246], ["Ga", 0.994, 0.0007, 0.6271], ["Ga", 0.1629, 0.3346, 0.6279], ["Ga", 0.3271, 0.6713, 0.6261], ["Ga", 0.324, 0.1624, 0.6268], ["Ga", 0.4928, 0.5029, 0.6283], ["Ga", 0.653, 0.8294, 0.6272], ["Ga", 0.4943, 0.0036, 0.6277], ["Ga", 0.662, 0.335, 0.6266], ["Ga", 0.8278, 0.6715, 0.6262], ["Ga", 0.8244, 0.1666, 0.6289], ["N", 0.1597, 0.6655, 0.6121], ["N", 0.327, 0.9992, 0.6122], ["N", 0.1598, 0.1673, 0.6126], ["N", 0.3278, 0.5033, 0.613], ["N", 0.4931, 0.8369, 0.6124], ["N", 0.4921, 0.334, 0.6142], ["N", 0.6583, 0.6657, 0.6125], ["N", 0.8243, 0.9989, 0.6145], ["N", 0.6629, 0.1691, 0.6124], ["N", 0.8311, 0.5039, 0.6134], ["N", 0.9939, 0.8355, 0.6116], ["N", 0.9937, 0.334, 0.6144], ["Ga", 0.1656, 0.6659, 0.5688], ["Ga", 0.3333, 0.0002, 0.5689], ["Ga", 0.1657, 0.1668, 0.5692], ["Ga", 0.3327, 0.5002, 0.5694], ["Ga", 0.4993, 0.8342, 0.5691], ["Ga", 0.4989, 0.3337, 0.5697], ["Ga", 0.6653, 0.6663, 0.5691], ["Ga", 0.832, 0.0001, 0.5699], ["Ga", 0.6666, 0.1668, 0.5693], ["Ga", 0.8337, 0.5007, 0.5695], ["Ga", 0.9991, 0.8338, 0.5686], ["Ga", 0.999, 0.3333, 0.5701], ["N", 0.0, 0.5, 0.5548], ["N", 0.1667, 0.8333, 0.5548], ["N", 0.0, 0.0, 0.5548], ["N", 0.1667, 0.3333, 0.5548], ["N", 0.3333, 0.6667, 0.5548], ["N", 0.3333, 0.1667, 0.5548], ["N", 0.5, 0.5, 0.5548], ["N", 0.6667, 0.8333, 0.5548], ["N", 0.5, 0.0, 0.5548], ["N", 0.6667, 0.3333, 0.5548], ["N", 0.8333, 0.6667, 0.5548], ["N", 0.8333, 0.1667, 0.5548], ["Ga", 0.0, 0.5, 0.511], ["Ga", 0.1667, 0.8333, 0.511], ["Ga", 0.0, 0.0, 0.511], ["Ga", 0.1667, 0.3333, 0.511], ["Ga", 0.3333, 0.6667, 0.511], ["Ga", 0.3333, 0.1667, 0.511], ["Ga", 0.5, 0.5, 0.511], ["Ga", 0.6667, 0.8333, 0.511], ["Ga", 0.5, 0.0, 0.511], ["Ga", 0.6667, 0.3333, 0.511], ["Ga", 0.8333, 0.6667, 0.511], ["Ga", 0.8333, 0.1667, 0.511], ["N", 0.1667, 0.6667, 0.4967], ["N", 0.3333, 1.0, 0.4967], ["N", 0.1667, 0.1667, 0.4967], ["N", 0.3333, 0.5, 0.4967], ["N", 0.5, 0.8333, 0.4967], ["N", 0.5, 0.3333, 0.4967], ["N", 0.6667, 0.6667, 0.4967], ["N", 0.8333, 1.0, 0.4967], ["N", 0.6667, 0.1667, 0.4967], ["N", 0.8333, 0.5, 0.4967], ["N", 0.0, 0.8333, 0.4967], ["N", 1.0, 0.3333, 0.4967], ["Ga", 0.1667, 0.6667, 0.453], ["Ga", 0.3333, 1.0, 0.453], ["Ga", 0.1667, 0.1667, 0.453], ["Ga", 0.3333, 0.5, 0.453], ["Ga", 0.5, 0.8333, 0.453], ["Ga", 0.5, 0.3333, 0.453], ["Ga", 0.6667, 0.6667, 0.453], ["Ga", 0.8333, 1.0, 0.453], ["Ga", 0.6667, 0.1667, 0.453], ["Ga", 0.8333, 0.5, 0.453], ["Ga", 0.0, 0.8333, 0.453], ["Ga", 1.0, 0.3333, 0.453], ["N", 0.0, 0.5, 0.4387], ["N", 0.1667, 0.8333, 0.4387], ["N", 0.0, 0.0, 0.4387], ["N", 0.1667, 0.3333, 0.4387], ["N", 0.3333, 0.6667, 0.4387], ["N", 0.3333, 0.1667, 0.4387], ["N", 0.5, 0.5, 0.4387], ["N", 0.6667, 0.8333, 0.4387], ["N", 0.5, 0.0, 0.4387], ["N", 0.6667, 0.3333, 0.4387], ["N", 0.8333, 0.6667, 0.4387], ["N", 0.8333, 0.1667, 0.4387], ["Ga", 0.0, 0.5, 0.3949], ["Ga", 0.1667, 0.8333, 0.3949], ["Ga", 0.0, 0.0, 0.3949], ["Ga", 0.1667, 0.3333, 0.3949], ["Ga", 0.3333, 0.6667, 0.3949], ["Ga", 0.3333, 0.1667, 0.3949], ["Ga", 0.5, 0.5, 0.3949], ["Ga", 0.6667, 0.8333, 0.3949], ["Ga", 0.5, 0.0, 0.3949], ["Ga", 0.6667, 0.3333, 0.3949], ["Ga", 0.8333, 0.6667, 0.3949], ["Ga", 0.8333, 0.1667, 0.3949], ["N", 0.1667, 0.6667, 0.3806], ["N", 0.3333, 1.0, 0.3806], ["N", 0.1667, 0.1667, 0.3806], ["N", 0.3333, 0.5, 0.3806], ["N", 0.5, 0.8333, 0.3806], ["N", 0.5, 0.3333, 0.3806], ["N", 0.6667, 0.6667, 0.3806], ["N", 0.8333, 1.0, 0.3806], ["N", 0.6667, 0.1667, 0.3806], ["N", 0.8333, 0.5, 0.3806], ["N", 0.0, 0.8333, 0.3806], ["N", 1.0, 0.3333, 0.3806], ["H", 0.3333, 1.0, 0.3578], ["H", 0.1667, 0.1667, 0.3578], ["H", 0.3333, 0.5, 0.3578], ["H", 0.5, 0.8333, 0.3578], ["H", 0.6667, 0.6667, 0.3578], ["H", 0.6667, 0.1667, 0.3578], ["H", 0.8333, 0.5, 0.3578], ["H", 0.0, 0.8333, 0.3578], ["H", 1.0, 0.3333, 0.3578], ["Ga", 0.013, 0.5072, 0.0008], ["Ga", 0.1746, 0.8348, 0.0003], ["Ga", 0.0077, 0.0002, 0.9982], ["Ga", 0.1714, 0.3338, 0.0004], ["Ga", 0.3441, 0.6618, 0.0018], ["Ga", 0.3411, 0.1673, 0.9997], ["Ga", 0.5088, 0.4947, 0.0013], ["Ga", 0.6763, 0.836, 0.0004], ["Ga", 0.4986, 0.9893, 0.9995], ["Ga", 0.6688, 0.3276, 0.0003], ["Ga", 0.8401, 0.6649, 0.9966], ["Ga", 0.8396, 0.1696, 1.0], ["N", 0.1802, 0.6715, 0.015], ["N", 0.338, 0.0003, 0.0147], ["N", 0.1714, 0.1658, 0.0135], ["N", 0.3406, 0.4943, 0.0151], ["N", 0.5088, 0.8305, 0.0151], ["N", 0.5059, 0.3303, 0.0157], ["N", 0.6763, 0.668, 0.0135], ["N", 0.8424, 0.0026, 0.0134], ["N", 0.6678, 0.1599, 0.0136], ["N", 0.8389, 0.4996, 0.0128], ["N", 0.0032, 0.8311, 0.0129], ["N", 0.0056, 0.336, 0.0149], ["Ga", 0.1686, 0.6678, 0.0583], ["Ga", 0.334, 0.0003, 0.0579], ["Ga", 0.1672, 0.1663, 0.0574], ["Ga", 0.334, 0.4988, 0.0584], ["Ga", 0.5013, 0.8335, 0.0583], ["Ga", 0.5003, 0.3326, 0.0585], ["Ga", 0.6686, 0.6672, 0.0575], ["Ga", 0.8349, 0.0006, 0.0575], ["Ga", 0.6664, 0.1654, 0.0575], ["Ga", 0.8339, 0.5005, 0.0572], ["Ga", 0.9997, 0.8328, 0.0571], ["Ga", 0.0007, 0.3337, 0.0581], ["N", 0.0, 0.5, 0.0724], ["N", 0.1667, 0.8333, 0.0724], ["N", 0.0, 0.0, 0.0724], ["N", 0.1667, 0.3333, 0.0724], ["N", 0.3333, 0.6667, 0.0724], ["N", 0.3333, 0.1667, 0.0724], ["N", 0.5, 0.5, 0.0724], ["N", 0.6667, 0.8333, 0.0724], ["N", 0.5, 0.0, 0.0724], ["N", 0.6667, 0.3333, 0.0724], ["N", 0.8333, 0.6667, 0.0724], ["N", 0.8333, 0.1667, 0.0724], ["Ga", 0.0, 0.5, 0.1161], ["Ga", 0.1667, 0.8333, 0.1161], ["Ga", 0.0, 0.0, 0.1161], ["Ga", 0.1667, 0.3333, 0.1161], ["Ga", 0.3333, 0.6667, 0.1161], ["Ga", 0.3333, 0.1667, 0.1161], ["Ga", 0.5, 0.5, 0.1161], ["Ga", 0.6667, 0.8333, 0.1161], ["Ga", 0.5, 0.0, 0.1161], ["Ga", 0.6667, 0.3333, 0.1161], ["Ga", 0.8333, 0.6667, 0.1161], ["Ga", 0.8333, 0.1667, 0.1161], ["N", 0.1667, 0.6667, 0.1304], ["N", 0.3333, 1.0, 0.1304], ["N", 0.1667, 0.1667, 0.1304], ["N", 0.3333, 0.5, 0.1304], ["N", 0.5, 0.8333, 0.1304], ["N", 0.5, 0.3333, 0.1304], ["N", 0.6667, 0.6667, 0.1304], ["N", 0.8333, 1.0, 0.1304], ["N", 0.6667, 0.1667, 0.1304], ["N", 0.8333, 0.5, 0.1304], ["N", 0.0, 0.8333, 0.1304], ["N", 1.0, 0.3333, 0.1304], ["Ga", 0.1667, 0.6667, 0.1742], ["Ga", 0.3333, 1.0, 0.1742], ["Ga", 0.1667, 0.1667, 0.1742], ["Ga", 0.3333, 0.5, 0.1742], ["Ga", 0.5, 0.8333, 0.1742], ["Ga", 0.5, 0.3333, 0.1742], ["Ga", 0.6667, 0.6667, 0.1742], ["Ga", 0.8333, 1.0, 0.1742], ["Ga", 0.6667, 0.1667, 0.1742], ["Ga", 0.8333, 0.5, 0.1742], ["Ga", 0.0, 0.8333, 0.1742], ["Ga", 1.0, 0.3333, 0.1742], ["N", 0.0, 0.5, 0.1885], ["N", 0.1667, 0.8333, 0.1885], ["N", 0.0, 0.0, 0.1885], ["N", 0.1667, 0.3333, 0.1885], ["N", 0.3333, 0.6667, 0.1885], ["N", 0.3333, 0.1667, 0.1885], ["N", 0.5, 0.5, 0.1885], ["N", 0.6667, 0.8333, 0.1885], ["N", 0.5, 0.0, 0.1885], ["N", 0.6667, 0.3333, 0.1885], ["N", 0.8333, 0.6667, 0.1885], ["N", 0.8333, 0.1667, 0.1885], ["Ga", 0.0, 0.5, 0.2322], ["Ga", 0.1667, 0.8333, 0.2322], ["Ga", 0.0, 0.0, 0.2322], ["Ga", 0.1667, 0.3333, 0.2322], ["Ga", 0.3333, 0.6667, 0.2322], ["Ga", 0.3333, 0.1667, 0.2322], ["Ga", 0.5, 0.5, 0.2322], ["Ga", 0.6667, 0.8333, 0.2322], ["Ga", 0.5, 0.0, 0.2322], ["Ga", 0.6667, 0.3333, 0.2322], ["Ga", 0.8333, 0.6667, 0.2322], ["Ga", 0.8333, 0.1667, 0.2322], ["N", 0.1667, 0.6667, 0.2465], ["N", 0.3333, 1.0, 0.2465], ["N", 0.1667, 0.1667, 0.2465], ["N", 0.3333, 0.5, 0.2465], ["N", 0.5, 0.8333, 0.2465], ["N", 0.5, 0.3333, 0.2465], ["N", 0.6667, 0.6667, 0.2465], ["N", 0.8333, 1.0, 0.2465], ["N", 0.6667, 0.1667, 0.2465], ["N", 0.8333, 0.5, 0.2465], ["N", 0.0, 0.8333, 0.2465], ["N", 1.0, 0.3333, 0.2465], ["H", 0.3333, 1.0, 0.2693], ["H", 0.1667, 0.1667, 0.2693], ["H", 0.3333, 0.5, 0.2693], ["H", 0.5, 0.8333, 0.2693], ["H", 0.6667, 0.6667, 0.2693], ["H", 0.6667, 0.1667, 0.2693], ["H", 0.8333, 0.5, 0.2693], ["H", 0.0, 0.8333, 0.2693], ["H", 1.0, 0.3333, 0.2693], ["O", 0.5906, 0.3036, 0.9008], ["O", 0.9866, 0.9807, 0.6684], ["O", 0.2482, 0.4624, 0.8426], ["O", 0.0399, 0.128, 0.8459], ["O", 0.6056, 0.4908, 0.7842], ["O", 0.4704, 0.7266, 0.9047], ["O", 0.1672, 0.8273, 0.959], ["Y", 0.6869, 0.3703, 0.7602], ["Hf", 0.1061, 0.305, 0.8696], ["O", 0.6733, 0.3449, 0.6674], ["Y", 0.2039, 0.1913, 0.9299], ["Y", 0.9367, 0.7527, 0.7601], ["Hf", 0.9029, 0.9151, 0.8585], ["O", 0.1615, 0.3334, 0.959], ["O", 0.6961, 0.2663, 0.8009], ["O", 0.0077, 0.2008, 0.9088], ["O", 0.8168, 0.3437, 0.721], ["O", 0.5054, 0.0358, 0.6674], ["O", 0.0676, 0.9708, 0.7814], ["O", 0.4193, 0.4987, 0.7297], ["O", 0.1352, 0.508, 0.7871], ["Hf", 0.2407, 0.4541, 0.7594], ["O", 0.5455, 0.9641, 0.7868], ["Y", 0.399, 0.053, 0.7432], ["O", 0.69, 0.8375, 0.9577], ["O", 0.4598, 0.9443, 0.9598], ["O", 0.9318, 0.3299, 0.8602], ["Y", 0.2883, 0.7466, 0.9332], ["Hf", 0.5815, 0.6249, 0.7597], ["O", 0.816, 0.6815, 0.667], ["Hf", 0.4453, 0.653, 0.6939], ["O", 0.3933, 0.1238, 0.7872], ["O", 0.2448, 0.5875, 0.7213], ["O", 0.8619, 0.1877, 0.959], ["O", 0.6871, 0.1159, 0.9104], ["O", 0.1635, 0.333, 0.6688], ["O", 0.1145, 0.6125, 0.8403], ["Hf", 0.0138, 0.3615, 0.9381], ["Y", 0.2113, 0.116, 0.8155], ["Hf", 0.513, 0.0846, 0.8155], ["Hf", 0.7275, 0.2595, 0.8806], ["O", 0.1385, 0.8174, 0.6657], ["O", 0.588, 0.7799, 0.7261], ["O", 0.8677, 0.5582, 0.7895], ["O", 0.7871, 0.7367, 0.8373], ["O", 0.8598, 0.4311, 0.912], ["O", 0.2124, 0.0105, 0.9079], ["O", 0.0951, 0.7367, 0.8996], ["Y", 0.9961, 0.3305, 0.6968], ["O", 0.8255, 0.4811, 0.8523], ["O", 0.5903, 0.0381, 0.7284], ["Hf", 0.6702, 0.9497, 0.7562], ["O", 0.855, 0.6609, 0.9529], ["O", 0.6159, 0.7967, 0.668], ["O", 0.6191, 0.093, 0.8531], ["Hf", 0.0286, 0.8395, 0.9315], ["O", 0.0024, 0.6523, 0.7243], ["Hf", 0.0654, 0.1054, 0.751], ["Y", 0.9396, 0.4312, 0.8131], ["O", 0.5375, 0.2533, 0.7228], ["O", 0.9837, 0.9136, 0.724], ["O", 0.8698, 0.081, 0.7475], ["O", 0.0177, 0.9947, 0.9559], ["Y", 0.8168, 0.5243, 0.6954], ["O", 0.5475, 0.502, 0.9607], ["O", 0.7299, 0.8094, 0.7738], ["Y", 0.3215, 0.3143, 0.6974], ["O", 0.2892, 0.1385, 0.6677], ["O", 0.1316, 0.2974, 0.7274], ["O", 0.5411, 0.4365, 0.8432], ["O", 0.2465, 0.8838, 0.7172], ["O", 0.2791, 0.3314, 0.8912], ["Hf", 0.6937, 0.4681, 0.9309], ["O", 0.3196, 0.6896, 0.6678], ["O", 0.0612, 0.5297, 0.961], ["O", 0.8157, 0.1768, 0.671], ["Hf", 0.5323, 0.8817, 0.8705], ["O", 0.0852, 0.9133, 0.8465], ["Y", 0.7957, 0.8277, 0.6948], ["Hf", 0.009, 0.5501, 0.8791], ["O", 0.4657, 0.5082, 0.67], ["O", 0.7375, 0.6199, 0.7311], ["Hf", 0.2481, 0.9285, 0.869], ["O", 0.4071, 0.6084, 0.7835], ["Hf", 0.5449, 0.6635, 0.939], ["Y", 0.4542, 0.522, 0.8708], ["O", 0.6508, 0.3141, 0.9595], ["O", 0.6164, 0.5775, 0.9076], ["Hf", 0.6454, 0.1775, 0.6935], ["O", 0.2351, 0.1218, 0.726], ["O", 0.7377, 0.9378, 0.8748], ["O", 0.366, 0.0988, 0.8457], ["O", 0.0082, 0.5187, 0.6715], ["Hf", 0.7188, 0.5449, 0.8249], ["Y", 0.4807, 0.1109, 0.9315], ["Hf", 0.1663, 0.6938, 0.6982], ["O", 0.1288, 0.4878, 0.9011], ["Hf", 0.1456, 0.9727, 0.6917], ["O", 0.377, 0.6468, 0.9613], ["Hf", 0.3024, 0.6424, 0.8213], ["Y", 0.8135, 0.0144, 0.924], ["O", 0.9162, 0.883, 0.9013], ["O", 0.3965, 0.9183, 0.8977], ["O", 0.4812, 0.7108, 0.8451], ["O", 0.1901, 0.2647, 0.781], ["O", 0.3515, 0.1744, 0.959], ["O", 0.3658, 0.8591, 0.8383]]}, "definitions": "The barrier for holes is the channel's valence edge less the insulator's, and that for electrons is the insulator's conduction edge less the channel's. By our own rule, the glass's valence edge passes over one filled level for every 20 anions, which in oxides usually puts it 0.2 to 0.7 eV under the highest, and with nitrogen can put it further. Its conduction edge passes over up to as many empty levels that are spread over fewer than ten atoms.", "run_times": ["r²SCAN and HSE06 on the channel's crystal (4 atoms): 11 s on 16 vCPUs (Intel Xeon).", "melt, quench and vibrations of the glass with PET-MAD, 6 runs (98 atoms): 840 to 2,574 s each on 4 vCPUs (AMD EPYC, Intel Xeon).", "r²SCAN relaxation of the glass in the DFT code, 6 runs (98 atoms): 110 to 1,325 s each on 16 vCPUs (AMD EPYC, Intel Xeon).", "levels of the glass in the DFT code, once with HSE06 and twice with dielectric-dependent PBE0, 6 runs (98 atoms): 412 to 1,794 s each on 16 vCPUs (AMD EPYC, Intel Xeon).", "melt and quench of the insulator on the channel with PET-MAD, 10 runs (275 atoms): 1,444 to 4,737 s each on 16 vCPUs (AMD EPYC).", "r²SCAN relaxation of the stack in the DFT code, 10 runs (365 atoms): 438 to 1,143 s each on 16 vCPUs (AMD EPYC, Intel Xeon)."]}